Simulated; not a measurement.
{"formula": "NbON", "space_group": "P2_1/c", "property": "self-trapping of a carrier as a small polaron", "of": {"carrier": "electron"}, "method": {"name": "r²SCAN supercell at one k-point, searched from several distortions in PBEsol, with the carrier's self-interaction avoided by taking its energy from an orbital of the distorted, neutral cell and its forces from a run with a twentieth of it", "program": "VASP 6.6.1, with our DFT code for the permittivities", "known_error": "In 34 cases in oxides and halides, of which only three were free holes, it agreed with measurement on whether a carrier traps itself."}, "notes": ["A starting distortion around a single atom was calculated for Nb, and for no other element.", "The remaining notes are on the crystal's structure and ground state.", "The gap in r²SCAN is typically 20 to 30% too narrow, by our tests."], "structure": {"cell": {"a": 4.982, "b": 5.04, "c": 5.197, "beta": 99.72}, "sites": [["Nb", "4e", 0.2074, 0.0483, 0.2804], ["O", "4e", 0.4394, 0.1782, 0.6503], ["N", "4e", 0.0547, 0.7451, 0.5253]], "relaxed_in": "r²SCAN", "starting_structure": "a measured one from the Crystallography Open Database"}, "values": {"trapping_energy_eV": 0.0}, "ground_state": {"method": "r²SCAN", "program": "our DFT code", "energy_above_hull_meV_per_atom": 0, "magnetic_order": "none"}, "notes_on_the_results": {"notes": ["The supercell has 96 atoms, and its images lie 10.4 Å apart. In that cell, at one mean-value k-point, away from Γ, VASP relaxed two starting distortions with PBEsol, in which none bound the electron, and then the likeliest of them with r²SCAN. In r²SCAN, at that k-point, the undistorted cell's lowest empty orbital is 90% on Nb and 6% on N, counting only what lies within spheres about the atoms, which would miss much of it if it is s-like.", "No self-trapped electron was found. From the likeliest starting structure it spread too far to count as localised in both functionals, even when the forces that it exerts on the atoms were artificially increased. So the trapping energy is given as 0. A large polaron, wider than the cell, isn't ruled out."]}, "run_times": {"this_property": ["Our DFT code, r²SCAN single point (12 atoms, 80 k-points): 10 s on 4 vCPUs (Intel Xeon Platinum 8488C).", "Our DFT code, r²SCAN DFPT Γ-point phonons, permittivity and Born charges with their ground state (12 atoms, 120 k-points, further k-points of its own for the field's response): 26 s on 16 vCPUs (AMD EPYC).", "pydefect, finite-size charge corrections, 2 runs: 2 to 4 s each on 4 vCPUs."]}}